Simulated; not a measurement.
{"formula": "Ta2NiS5", "space_group": "Cmcm", "property": "relaxed structure and ground state", "method": {"name": "r²SCAN-L", "program": "VASP 6.6.1", "in_general": "The crystal is relaxed with density functional theory in VASP, a plane-wave PAW code, using r²SCAN-L, a meta-GGA functional that takes the density's Laplacian in place of the orbitals' kinetic energy, with spin. DFT starts from a learned potential's guess (PET-MAD or PET-OMat) where that lies near the starting structure, and from the starting structure too where the guess goes far. A few collinear magnetic orders are tried wherever a moment survives, and the relaxation keeps the starting symmetry unless such an order lowers it. All this is at 0 K, for perfectly ordered crystals, without zero-point energy, spin–orbit coupling, a Hubbard U or long-range dispersion forces. VASP gives the energies, forces and stresses, and our own optimiser moves the atoms and the cell, with the stress corrected for the finite cutoff. With moments it converges badly in VASP at these settings. In our tests on 16 small magnets a tenth of its runs failed, and only four crystals had a result after four or more hours on 16 CPUs. Four elements that it doesn't take here converged in it to energies that seem too low by over 0.1 eV per atom, and a compound could do the same.", "caveats": ["In our tests this functional took one or more elements, which it isn't run on, to energies that seem too low by over 0.1 eV per atom. A compound could do the same."]}, "values": {"volume_Å3_per_atom": 20.71, "density_g_per_cm3": 5.82, "formation_energy_eV_per_atom": -1.034, "band_gap_eV": 0.0, "magnetic_order": "none"}, "structure": {"cell": {"a": 3.439, "b": 12.689, "c": 15.189}, "sites": [["Ni", "4c", 0, 0.2004, 0.25], ["Ta", "8f", 0, 0.2778, 0.6095], ["S", "4c", 0, 0.8165, 0.25], ["S", "8f", 0, 0.0906, 0.1356], ["S", "8f", 0, 0.3462, 0.0498]], "relaxed_in": "r²SCAN-L", "starting_structure": "a calculated one from the Materials Project", "before_relaxation": {"space_group": "Cmcm", "cell": {"a": 3.43, "b": 12.67, "c": 15.162}, "sites": [["Ni", "4c", 0, 0.1992, 0.25], ["Ta", "8f", 0, 0.2782, 0.609], ["S", "4c", 0, 0.8138, 0.25], ["S", "8f", 0, 0.0904, 0.1361], ["S", "8f", 0, 0.3467, 0.0501]]}}, "notes_on_the_results": {"notes": ["Relaxed Ta₂NiS₅: space group Cmcm, 16 atoms in the primitive cell, 20.71 Å³ per atom, 5.82 g/cm³", "Neighbours: Ni has 4 S (2 at 2.23 and 2 at 2.26 Å) and 4 Ta at 2.75 Å [NiS₄ tetrahedron, angles 99 to 114°]. Ta has 6 S at 2.43 to 2.57 Å and 2 Ni at 2.75 Å [TaS₆ octahedron, angles 83 to 101°]. S1 has 2 Ni at 2.26 Å and 2 Ta at 2.45 Å. S2 has 1 Ni at 2.23 Å and 2 Ta at 2.43 Å. S3 has 3 Ta (2 at 2.50 and 1 at 2.57 Å). The shortest Ni–Ni distance is 3.44 Å and Ta–Ta 3.44 Å.", "The strongest bonds, judged by their lengths, form layers, and the shortest contact between those is S–S at 3.78 Å.", "Formation energy: −1.034 eV per atom, from ferromagnetic fcc Ni (space group Fm-3m), bcc Ta (space group Im-3m) and orthorhombic S₈ (space group Fddd).", "Magnetism: no moments. No lower state came from starting with parallel or opposed spins.", "Band gap (r²SCAN-L): none, or under 0.05 eV, as the valence and conduction bands touch or nearly do. They are at most 0.04 eV apart, and the search goes no further. The density of states at the Fermi level, averaged over about 0.1 eV, is 0.08 per eV per atom."]}, "run_times": {"this_calculation": ["VASP, r²SCAN-L single point, 3 runs (16 atoms, light settings): from 20 min (24 k-points, spin-polarised) to 70 min (96 k-points) on 4 vCPUs (Intel Xeon), summing to 2.5 h.", "VASP, r²SCAN-L single point, 4 runs (spin-polarised, light settings): from 14 min (16 atoms, 80 k-points) to 3.9 h (32 atoms, 48 k-points) on 16 vCPUs, summing to 6.7 h.", "The learned potential PET-OMat, finite-difference Hessian to precondition DFT's relaxation, 2 runs (16 atoms): 8 to 14 s each on 4 vCPUs (AMD EPYC).", "VASP, r²SCAN-L relaxation, 2 runs (16 atoms): 90 min (160 k-points, 3 steps) and 93 min (54 k-points, 6 steps) on 16 vCPUs.", "VASP, r²SCAN-L single point, with its SCF unconverged, 7 runs (spin-polarised, light settings): from 87 min (16 atoms, 80 k-points) to 4.4 h (32 atoms, 40 k-points) on 16 vCPUs, summing to 18 h.", "VASP, check of an input that wasn't run, unfinished, 4 runs: 1 to 4 s each on 16 vCPUs (AMD EPYC), summing to 9 s.", "VASP, r²SCAN-L single point with band energies (16 atoms, 160 k-points, bands at 366 k-points): 93 min on 16 vCPUs (AMD EPYC).", "Together these used 479 vCPU-hours."]}}